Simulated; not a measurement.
{"material": "amorphous Al₅₃Mg₄₇ oxynitride with 7% N", "nominal_atomic_percent": {"Al": 23.85, "Mg": 21.15, "N": 3.85, "O": 51.15}, "how_its_cells_were_made": "The learned potential PET-MAD-S 1.6 cooled 6 melts of about 100 atoms (starting temperature 3000 to 3700 K) at 66 to 81 K/ps, with its pressure corrected to DFT's, to 45% of their starting temperature, and then to 300 K in a few ps. VASP, in r²SCAN+rVV10 without spin, then relaxed each glass's atoms and volume at 0 K. Springs kept the hot anions from pairing. So fast a quench leaves more disorder than a real glass has, and the composition may really crystallise or unmix.", "cell": "Number 4 of 6. One cell's values scatter about the glass's.", "atoms_in_the_cell": {"Al": 24, "Mg": 21, "N": 4, "O": 51}, "structure": {"method": "A learned potential's quench, last relaxed in r²SCAN+rVV10 by our DFT code.", "cubic_cell_side_angstrom": 10.325, "positions_angstrom": {"Al": [[2.62, 3.67, 0.75], [4.45, 7.87, 0.8], [4.23, 4.65, 5.05], [1.49, 9.82, 7.91], [6.85, 8.24, 9.17], [9.37, 2.4, 3.86], [5.91, 0.12, 1.94], [5.82, 8.76, 6.26], [3.07, 0.25, 0.56], [5.42, 4.75, 2.33], [9.02, 9.2, 6.98], [7.89, 5.39, 3.73], [5.09, 2.58, 6.96], [7.67, 3.59, 8.04], [9.72, 8.06, 9.85], [7.93, 3.09, 0.94], [10.28, 7.23, 4.43], [4.22, 0.38, 4.59], [7.4, 6.34, 6.71], [1.54, 6.33, 10.15], [1.02, 4.49, 4.94], [7.66, 1.2, 6.29], [0.06, 2.2, 7.05], [1.69, 8.17, 1.92]], "Mg": [[8.63, 0.36, 1.58], [3.08, 4.61, 8.05], [10.03, 4.47, 9.37], [1.2, 10.16, 3.53], [2.33, 2.1, 5.68], [0.62, 0.91, 0.65], [7.02, 5.63, 10.19], [8.36, 9.9, 4.24], [5.18, 0.01, 9.17], [8.43, 0.9, 9.34], [5.33, 2.63, 10.11], [2.59, 5.8, 2.96], [1.01, 7.01, 7.47], [3.83, 7.83, 8.46], [7.74, 7.61, 1.98], [2.71, 2.02, 8.53], [6.68, 2.43, 3.46], [9.86, 4.99, 1.93], [3.45, 2.47, 3.05], [5.35, 7.48, 3.85], [2.79, 7.88, 5.22]], "N": [[8.43, 3.72, 2.95], [1.44, 8.07, 3.69], [9.06, 0.75, 7.32], [6.45, 6.19, 2.74]], "O": [[7.04, 9.92, 5.88], [2.69, 3.8, 4.75], [4.5, 4.25, 6.75], [9.48, 8.61, 5.34], [9.63, 9.77, 0.15], [2.34, 2.02, 1.27], [2.95, 6.97, 1.29], [0.82, 6.13, 5.71], [4.73, 0.87, 0.67], [3.79, 6.27, 4.47], [9.4, 3.44, 7.86], [8.67, 4.67, 0.37], [0.06, 6.38, 9.04], [4.3, 1.58, 5.83], [1.95, 0.47, 9.4], [7.22, 2.63, 9.44], [4.48, 9.04, 5.06], [5.54, 7.12, 9.94], [7.14, 5.27, 8.12], [9.12, 6.67, 3.15], [7.46, 9.46, 2.59], [3.52, 3.56, 9.62], [8.01, 1.55, 4.63], [0.17, 2.88, 5.23], [6.95, 9.9, 9.75], [2.44, 8.5, 7.13], [9.9, 0.82, 3.12], [6.1, 7.12, 5.78], [6.14, 4.01, 0.94], [5.18, 1.05, 3.32], [8.07, 7.47, 10.31], [7.89, 7.91, 7.64], [0.56, 7.48, 0.79], [0.89, 4.96, 3.28], [2.62, 0.94, 4.09], [7.08, 1.57, 1.68], [8.24, 5.51, 5.45], [1.22, 4.69, 0.44], [5.4, 8.82, 7.93], [5.32, 3.82, 3.9], [2.63, 6.34, 8.74], [6.81, 2.66, 6.77], [1.4, 0.89, 6.88], [1.89, 9.86, 1.65], [3.63, 4.34, 2.05], [4.67, 1.69, 8.38], [1.7, 3.3, 7.43], [9.39, 2.03, 0.48], [0.06, 8.76, 8.13], [3.7, 9.05, 10.02], [5.0, 8.8, 2.15]]}}, "density": {"method": "The volume that VASP's r²SCAN+rVV10 gave after the learned potential's quench.", "known_error": "It was 4% from the measured density (root mean square) in 45 oxide glasses and dense films.", "g_per_cm3": 3.06}, "thermal_conductivity": {"method": "Calculated by the harmonic theory of Allen and Feldman, in r²SCAN+rVV10 without spin, by our plane-wave PAW DFT code. That relaxed the cell's atoms again at its volume, to 0.003 eV/Å, and found its force constants by perturbation theory, at 500 eV and Γ. They were interpolated to 4×4×4 wavevectors, with the long-ranged forces of the Born charges. A mode's diffusivity sums its couplings to the others by the heat flux, and we gave that sum's delta function a Gaussian's standard deviation of 1.4 meV, which is four spacings of the lower half of the modes. The modes have Bose–Einstein statistics, and the structure is frozen at every temperature. Anharmonicity, the long free paths of sound waves, any electrons' heat and a film's interfaces are left out.", "known_error": "It usually reads low, and it failed its check on films. For about 55 bulk oxide glasses at room temperature, it gave a median 0.8 of the measured value, and 0.65 to 1.1 for eight in ten. About a quarter of those were measured as diffusivities, which we multiplied by our own heat capacities. For 19 oxide and nitride films the median was 0.8 too, but that range was 0.5 to 1.6, and it predicted the changes between one laboratory's films no better than assuming none. In–Zn and In–Ga–Zn oxides read 0.45 to 0.75, and no oxide of Hf or Zr could be checked. Other temperatures are nearly unchecked, and the cold values can be much lower still, as Si₃N₄'s was at 100 K.", "cautions": ["Some of these results are doubtful; see the notes after them."], "at_300_k_w_per_m_k": 1.52, "along_x_y_and_z_at_300_k_w_per_m_k": [1.52, 1.57, 1.48], "by_temperature_w_per_m_k": {"100 K": 0.605, "150 K": 0.952, "200 K": 1.21, "250 K": 1.39, "300 K": 1.52, "400 K": 1.69, "500 K": 1.78, "600 K": 1.83}, "notes_on_the_results": {"cautions": ["In this cell, the Bragg reflections are near or over our limit for a glass, so there may be some crystalline order.", "In this cell, halving or doubling the Gaussian changes the value at 100 K by 13%."]}}, "dielectric_response": {"method": "Perturbation theory in r²SCAN+rVV10 by our DFT code, on a shifted 2×2×2 mesh, with the ions' part from the harmonic modes at Γ. One soft mode can dominate that part in a cell.", "known_error": "These weren't themselves checked against measurements. In 356 oxide cells both constants were a median 2% above those of a method in VASP, whose static constant erred by about 25% against measured oxides. That one was 1.6 to 1.8 times too high for five of nine films with much La or Zr, and only 0.4 to 0.6 of the four highest measured constants, those of Nb₂O₅, SrTa₂O₆, LaLuO₃ and a bismuth borate.", "electronic_dielectric_constant": 2.97, "static_dielectric_constant": 9.42, "mean_born_charges_e": {"Al": 2.63, "Mg": 1.96, "N": -2.12, "O": -1.88}}, "run_times": ["r²SCAN+rVV10 relaxation, perturbation theory with a field and Allen–Feldman sums in our DFT code (100 atoms): 370 s on 16 vCPUs (AMD EPYC)."]}